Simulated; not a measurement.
{"formula": "BN", "space_group": "F-43m", "property": "a first look at the phonon spectrum and its stability", "method": {"name": "harmonic phonons in a learned potential, starting from the crystal as relaxed in r²SCAN", "program": "the learned potential PET-MAD", "settings": {"potential": "PET-MAD"}, "run_in": "PET-MAD", "by_quantity": ["standard entropy: PET-MAD, harmonic, on a structure that the potential relaxed and DFT didn't, at 298 K", "heat capacity: PET-MAD, harmonic, at constant volume, on a structure that the potential relaxed and DFT didn't, at 298 K", "highest phonon at Γ without LO–TO splitting: PET-MAD, harmonic, on a structure that the potential relaxed and DFT didn't"], "in_general": "The potential, and not DFT, relaxes the crystal. Force constants come from moving each atom in a supercell. A potential has no electric fields or spins, so the LO–TO splitting is missing. In PET-MAD, 14 of 217 non-magnetic crystals known at room temperature have imaginary modes, and nine in ten of the stable ones' entropies lie within 8% of measured ones (CRC Handbook; Robie and Hemingway, 1995). The potential gives the forces, and no DFT is run. Our own scripts relax the crystal, and find the force constants and frequencies at the calculated wavevectors. phonopy interpolates, and the scripts sum over its modes."}, "notes": ["Harmonic phonons in the learned potential PET-MAD, which learned r²SCAN, from moving each atom in a supercell at least 12 Å across. The potential itself relaxed the crystal, to 5.85 Å³ per atom, and every value here is for that structure, which DFT didn't relax. The potential has no electric fields, so a polar insulator's LO–TO splitting is missing, and the top of its spectrum may be too low.", "Dispersion: every mode's frequency in cm⁻¹ along three lines from Γ, in the reciprocal axes of the conventional cell, up to the wave that doubles the primitive cell. A point with * is interpolated."], "values": {"has_no_imaginary_phonon_by_a_learned_potential": true, "lowest_optical_phonon_at_Γ_(negative_if_imaginary)_by_a_learned_potential_in_cm⁻¹": 1021, "highest_phonon_at_Γ_without_the_LO_shift_by_a_learned_potential_in_cm⁻¹": 1021, "lowest_phonon_among_the_waves_that_double_the_cell_(negative_if_imaginary)_by_a_learned_potential_in_cm⁻¹": 457, "most_imaginary_phonon_(negative_or_0_if_there_is_none)_by_a_learned_potential_in_cm⁻¹": 0, "top_of_the_phonon_spectrum_by_a_learned_potential_in_cm⁻¹": 1210, "mean_phonon_frequency_by_a_learned_potential_in_cm⁻¹": 832, "ratio_of_the_lowest_phonon_gap's_upper_edge_to_its_lower_(1_if_there_is_no_gap)_by_a_learned_potential": 1, "zero-point_energy_by_a_learned_potential_in_meV_per_atom": 154.8, "vibrational_entropy_at_298_K_by_a_learned_potential_in_J/(K·mol_of_atoms)": 3.6, "harmonic_heat_capacity_at_298_K_by_a_learned_potential_in_J/(K·mol_of_atoms)": 8.3}, "structure": {"cell": {"a": 3.61}, "sites": [["B", "4a", 0, 0, 0], ["N", "4c", 0.25, 0.25, 0.25]], "relaxed_in": "r²SCAN", "starting_structure": "a measured one from the Crystallography Open Database"}, "notes_on_the_results": {"notes": ["Stability: no mode is imaginary at the wavevectors that were calculated, and the interpolation finds none between them, though it can miss a weak instability to a uniform strain.", "At Γ the optical modes are at 1021 (×3) cm⁻¹. The whole spectrum's top is 1210 cm⁻¹.", "On the zone's boundary, where a wave doubles the cell, the lowest mode at each point is 457 cm⁻¹ at L and 675 cm⁻¹ at X. The softest has 59% of its kinetic energy on N and 41% on B, and moves the atoms mostly across the wavevector.", "The spectrum has no gap wider than 6 cm⁻¹.", "The mean frequency is 832 cm⁻¹. By element it is 872 for B and 792 for N. At 298 K the root-mean-square displacement along one axis is 0.048 Å for B and 0.045 Å for N.", "The zero-point energy is 154.8 meV per atom, and the vibrational free energy, with it, is 152 meV per atom at 298 K, 126 at 600 K and 50 at 1000 K. At 298 K the entropy is 3.6 and the heat capacity at constant volume 8.3 J/(K·mol of atoms), which is 33% of 3R. These leave out anharmonicity, thermal expansion and any part of the electrons or spins.", "Along (ζ, 0, 0), ζ = 0: 0 (×3), 1021 (×3); ζ = 1/4*: 265 (×2), 322, 1012 (×2), 1134; ζ = 1/2: 465 (×2), 630, 967 (×2), 1209; ζ = 3/4*: 613 (×2), 874, 922 (×2), 1203; ζ = 1: 675 (×2), 897 (×2), 989, 1182.", "Along (ζ, ζ, 0), ζ = 0: as above; ζ = 1/4: 279, 365, 478, 991, 1001, 1193; ζ = 1/2: 504, 675, 771, 936, 1008, 1122; ζ = 3/4: 635, 840, 864, 904, 965, 1091; ζ = 1: 675 (×2), 897 (×2), 989, 1182.", "Along (ζ, ζ, ζ), ζ = 0: as above; ζ = 1/8*: 197 (×2), 326, 1012 (×2), 1122; ζ = 1/4*: 340 (×2), 608, 992 (×2), 1198; ζ = 3/8*: 425 (×2), 844, 972 (×2), 1163; ζ = 1/2: 457 (×2), 940, 964 (×2), 1151."]}, "run_times": {"this_calculation": ["The learned potential PET-MAD, relaxation, and finite-displacement phonons in a supercell (256 atoms, 12 displacements): 15 s on 4 vCPUs (AMD EPYC).", "phonopy, phonon spectrum and thermal properties from given force constants (2 atoms): 2 s on 4 vCPUs (AMD EPYC).", "phonopy, phonon dispersion from given force constants (2 atoms): 2 s on 4 vCPUs (AMD EPYC).", "Together these used 76 vCPU-seconds."]}}